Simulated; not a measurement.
{"formula": "Ge3As2P", "space_group": "C2/m", "property": "band gap", "method": {"name": "HSE06, without phonons or spin–orbit coupling, but for the values that name the coupling", "program": "dft", "known_error": "In our tests on 150 semiconductors to which it gave 1 to 4 eV, HSE06 missed the measured gap by 0.3 eV on average, and was up to about 1 eV too narrow in ionic ones."}, "notes": ["Coordinates of k are in the reciprocal axes of the conventional cell."], "structure": {"cell": {"a": 15.874, "b": 3.732, "c": 9.545, "beta": 103.49}, "sites": [["Ge", "4i", 0.0688, 0, 0.0904], ["Ge", "4i", 0.2543, 0, 0.7103], ["Ge", "4i", 0.372, 0, 0.5839], ["As", "4i", 0.3417, 0, 0.9576], ["As", "4i", 0.3476, 0, 0.3211], ["P", "4i", 0.0402, 0, 0.3234]], "relaxed_in": "r²SCAN+rVV10", "starting_structure": "a calculated one from the Open Quantum Materials Database"}, "values": {"band_gap_eV": 1.09, "gap_type": "direct", "valence_top_at": "zone-boundary point k = (1, 0, −0.5)", "conduction_bottom_at": "zone-boundary point k = (1, 0, −0.5)", "least_direct_gap_eV": 1.09, "band_gap_with_spin_orbit_eV": 1.09}, "ground_state": {"method": "r²SCAN+rVV10", "program": "dft", "energy_above_hull_meV_per_atom": 5, "band_gap_eV": 0.74, "magnetic_order": "none"}, "notes_on_the_results": {"notes": ["Spin–orbit coupling doesn't change the gap in r²SCAN on this structure, and so is taken not to change HSE06's."]}, "run_times": {"this_property": ["HSE06 single point with band energies (12 atoms, 60 k-points, bands at 6 k-points): 28 s on 16 vCPUs (AMD EPYC).", "r²SCAN single point, 2 runs (12 atoms): 9 s (36 k-points) and 17 s (144 k-points) on 4 vCPUs (AMD EPYC).", "r²SCAN single point with band energies (12 atoms, 96 k-points, bands at 140 k-points): 12 s on 16 vCPUs (AMD EPYC).", "r²SCAN single point with band energies, 4 runs (12 atoms, 96 k-points): from 16 s (bands at 15 k-points) to 25 s (bands at 32 k-points) on 4 vCPUs (AMD EPYC), summing to 82 s.", "r²SCAN+SOC single point with band energies (12 atoms, 60 k-points, with a search for the band edges over many further k-points): 15 s on 16 vCPUs (AMD EPYC).", "Together these used 22 vCPU-minutes.", "Of these, the runs added for a study of the band edges with spin–orbit coupling (methods run: r²SCAN, r²SCAN+SOC) used 14 vCPU-minutes.", "A calculation may also rest on runs that weren't added for it."]}}